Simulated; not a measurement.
{"formula": "K7Ta(SO4)6", "space_group": "R-3", "property": "shifts of the vibrations at Γ with pressure", "method": {"name": "harmonic modes at Γ, from force constants by perturbation theory in r²SCAN, in cells with 2% less and more volume, with the shape and atoms relaxed", "program": "The DFT code, with our own scripts for the modes and their slopes", "known_error": "In our tests on 14 insulators without moments, half of 62 measured slopes, all under 10 cm⁻¹ per GPa, were met within 0.4, and nine in ten within 1.1."}, "notes": ["A Grüneisen parameter is −d ln ν/d ln V, and a slope is that times the frequency over the bulk modulus, both at zero pressure and 0 K.", "Under 50 cm⁻¹ neither a Grüneisen parameter nor a slope counts as a value, since a small error in the forces can change them much.", "In our tests, two codes' Grüneisen parameters differed by up to 0.15 for lines above 170 cm⁻¹, and mostly by up to 0.4 for those from 90 to 150, and none under 90 was compared. For a line near 90 cm⁻¹ that pressure softens fast, they were −5.9 and −4.4.", "Polar modes are taken at their transverse frequencies.", "Wavevectors q are in the reciprocal axes of the conventional cell. After ≡ comes the shortest equivalent one.", "The values leave out spin–orbit coupling.", "The remaining notes are on the crystal's structure and ground state.", "In a wide-gap oxide of Ti, V, Nb, Ta, Mo or W, the gap in r²SCAN is typically 0 to 15% below the measured edge of absorption, by our tests.", "With spin–orbit coupling a gap in r²SCAN is usually too narrow, so it needn't be nearer the real one than the gap without."], "caution": "Some of these results are doubtful; see the notes after them.", "values": {"highest_mode_slope_cm-1_per_GPa": 8.7, "highest_mode_gruneisen_parameter": 0.19, "least_gruneisen_parameter_of_modes_from_50_cm-1": -0.8, "modes": [{"frequency_cm-1": 18, "symmetry": "Au", "allowed_in": "infrared", "gruneisen_parameter": null, "slope_cm-1_per_GPa": null, "kinetic_energy_and_motion": "O 65%, K 31%; turns SO₄ groups"}, {"frequency_cm-1": 39, "symmetry": "Ag", "allowed_in": "Raman", "gruneisen_parameter": null, "slope_cm-1_per_GPa": null, "kinetic_energy_and_motion": "O 60%, K 36%"}, {"frequency_cm-1": 45, "symmetry": "Eu", "allowed_in": "infrared", "gruneisen_parameter": null, "slope_cm-1_per_GPa": null, "kinetic_energy_and_motion": "O 67%, K 23%; turns SO₄ groups"}, {"frequency_cm-1": 58, "symmetry": "Au", "allowed_in": "infrared", "gruneisen_parameter": -0.8, "slope_cm-1_per_GPa": -1.6, "kinetic_energy_and_motion": "O 44%, K 34%"}, {"frequency_cm-1": 64, "symmetry": "Ag", "allowed_in": "Raman", "gruneisen_parameter": 0.3, "slope_cm-1_per_GPa": 0.8, "kinetic_energy_and_motion": "O 46%, K 36%, S 18%"}, {"frequency_cm-1": 65, "symmetry": "Eg", "allowed_in": "Raman", "gruneisen_parameter": 0.2, "slope_cm-1_per_GPa": 0.6, "kinetic_energy_and_motion": "O 59%, K 37%"}, {"frequency_cm-1": 70, "symmetry": "Eg", "allowed_in": "Raman", "gruneisen_parameter": 0.7, "slope_cm-1_per_GPa": 1.9, "kinetic_energy_and_motion": "O 67%, K 20%"}, {"frequency_cm-1": 70, "symmetry": "Eu", "allowed_in": "infrared", "gruneisen_parameter": 0.9, "slope_cm-1_per_GPa": 2.3, "kinetic_energy_and_motion": "O 56%, K 25%"}, {"frequency_cm-1": 72, "symmetry": "Au", "allowed_in": "infrared", "gruneisen_parameter": 0.5, "slope_cm-1_per_GPa": 1.4, "kinetic_energy_and_motion": "O 51%, K 32%"}, {"frequency_cm-1": 82, "symmetry": "Eu", "allowed_in": "infrared", "gruneisen_parameter": 1.1, "slope_cm-1_per_GPa": 3.2, "kinetic_energy_and_motion": "K 52%, O 35%"}, {"frequency_cm-1": 83, "symmetry": "Eg", "allowed_in": "Raman", "gruneisen_parameter": 1.1, "slope_cm-1_per_GPa": 3.2, "kinetic_energy_and_motion": "O 64%, K 18%, S 18%"}, {"frequency_cm-1": 95, "symmetry": "Ag", "allowed_in": "Raman", "gruneisen_parameter": 1.1, "slope_cm-1_per_GPa": 3.7, "kinetic_energy_and_motion": "K 47%, O 41%"}, {"frequency_cm-1": 101, "symmetry": "Au", "allowed_in": "infrared", "gruneisen_parameter": 2.6, "slope_cm-1_per_GPa": 9.8, "kinetic_energy_and_motion": "K 85%"}, {"frequency_cm-1": 110, "symmetry": "Eg", "allowed_in": "Raman", "gruneisen_parameter": 2.3, "slope_cm-1_per_GPa": 9.2, "kinetic_energy_and_motion": "K 61%, O 31%"}, {"frequency_cm-1": 114, "symmetry": "Ag", "allowed_in": "Raman", "gruneisen_parameter": 2.4, "slope_cm-1_per_GPa": 10.1, "kinetic_energy_and_motion": "O 73%"}, {"frequency_cm-1": 120, "symmetry": "Eu", "allowed_in": "infrared", "gruneisen_parameter": 2.2, "slope_cm-1_per_GPa": 9.6, "kinetic_energy_and_motion": "K 60%, O 31%"}, {"frequency_cm-1": 126, "symmetry": "Ag", "allowed_in": "Raman", "gruneisen_parameter": 2.6, "slope_cm-1_per_GPa": 12.3, "kinetic_energy_and_motion": "K 94%"}, {"frequency_cm-1": 132, "symmetry": "Eg", "allowed_in": "Raman", "gruneisen_parameter": 2.3, "slope_cm-1_per_GPa": 11.1, "kinetic_energy_and_motion": "O 60%, K 31%"}, {"frequency_cm-1": 133, "symmetry": "Au", "allowed_in": "infrared", "gruneisen_parameter": 1.4, "slope_cm-1_per_GPa": 6.7, "kinetic_energy_and_motion": "K 70%, O 19%"}, {"frequency_cm-1": 133, "symmetry": "Eu", "allowed_in": "infrared", "gruneisen_parameter": 0.3, "slope_cm-1_per_GPa": 1.3, "kinetic_energy_and_motion": "O 70%, S 17%"}, {"frequency_cm-1": 139, "symmetry": "Ag", "allowed_in": "Raman", "gruneisen_parameter": 2.3, "slope_cm-1_per_GPa": 11.7, "kinetic_energy_and_motion": "O 63%, K 20%, S 17%"}, {"frequency_cm-1": 143, "symmetry": "Eu", "allowed_in": "infrared", "gruneisen_parameter": 2.6, "slope_cm-1_per_GPa": 13.8, "kinetic_energy_and_motion": "K 70%, O 22%"}, {"frequency_cm-1": 144, "symmetry": "Au", "allowed_in": "infrared", "gruneisen_parameter": 0.9, "slope_cm-1_per_GPa": 4.7, "kinetic_energy_and_motion": "O 75%"}, {"frequency_cm-1": 145, "symmetry": "Eg", "allowed_in": "Raman", "gruneisen_parameter": 2.6, "slope_cm-1_per_GPa": 13.7, "kinetic_energy_and_motion": "K 68%, O 28%"}, {"frequency_cm-1": 156, "symmetry": "Au", "allowed_in": "infrared", "gruneisen_parameter": 2.7, "slope_cm-1_per_GPa": 15.4, "kinetic_energy_and_motion": "K 48%, O 42%"}, {"frequency_cm-1": 159, "symmetry": "Eu", "allowed_in": "infrared", "gruneisen_parameter": 1.6, "slope_cm-1_per_GPa": 9.1, "kinetic_energy_and_motion": "O 50%, K 43%"}, {"frequency_cm-1": 166, "symmetry": "Eg", "allowed_in": "Raman", "gruneisen_parameter": 1.9, "slope_cm-1_per_GPa": 11.8, "kinetic_energy_and_motion": "K 48%, O 42%"}, {"frequency_cm-1": 170, "symmetry": "Eu", "allowed_in": "infrared", "gruneisen_parameter": 1.89, "slope_cm-1_per_GPa": 11.9, "kinetic_energy_and_motion": "K 54%, O 37%"}, {"frequency_cm-1": 179, "symmetry": "Ag", "allowed_in": "Raman", "gruneisen_parameter": 2.8, "slope_cm-1_per_GPa": 18.5, "kinetic_energy_and_motion": "K 53%, O 44%"}, {"frequency_cm-1": 181, "symmetry": "Au", "allowed_in": "infrared", "gruneisen_parameter": 2.63, "slope_cm-1_per_GPa": 17.6, "kinetic_energy_and_motion": "K 54%, O 39%"}, {"frequency_cm-1": 181, "symmetry": "Eu", "allowed_in": "infrared", "gruneisen_parameter": 1.21, "slope_cm-1_per_GPa": 8.1, "kinetic_energy_and_motion": "O 46%, K 36%"}, {"frequency_cm-1": 191, "symmetry": "Eg", "allowed_in": "Raman", "gruneisen_parameter": 0.66, "slope_cm-1_per_GPa": 4.7, "kinetic_energy_and_motion": "O 69%, S 16%"}, {"frequency_cm-1": 205, "symmetry": "Au", "allowed_in": "infrared", "gruneisen_parameter": 0.31, "slope_cm-1_per_GPa": 2.3, "kinetic_energy_and_motion": "O 69%, Ta 16%; turns SO₄ groups"}, {"frequency_cm-1": 208, "symmetry": "Ag", "allowed_in": "Raman", "gruneisen_parameter": 0.37, "slope_cm-1_per_GPa": 2.8, "kinetic_energy_and_motion": "O 88%; turns SO₄ groups"}, {"frequency_cm-1": 250, "symmetry": "Eg", "allowed_in": "Raman", "gruneisen_parameter": 0.81, "slope_cm-1_per_GPa": 7.5, "kinetic_energy_and_motion": "O 84%"}, {"frequency_cm-1": 273, "symmetry": "Ag", "allowed_in": "Raman", "gruneisen_parameter": 0.85, "slope_cm-1_per_GPa": 8.6, "kinetic_energy_and_motion": "O 80%, S 19%; shifts SO₄ groups"}, {"frequency_cm-1": 276, "symmetry": "Eu", "allowed_in": "infrared", "gruneisen_parameter": 0.64, "slope_cm-1_per_GPa": 6.5, "kinetic_energy_and_motion": "O 58%, Ta 32%"}, {"frequency_cm-1": 279, "symmetry": "Au", "allowed_in": "infrared", "gruneisen_parameter": 0.69, "slope_cm-1_per_GPa": 7.2, "kinetic_energy_and_motion": "O 59%, Ta 32%"}, {"frequency_cm-1": 425, "symmetry": "Au", "allowed_in": "infrared", "gruneisen_parameter": 0.15, "slope_cm-1_per_GPa": 2.3, "kinetic_energy_and_motion": "O 98%; bends SO₄ groups"}, {"frequency_cm-1": 430, "symmetry": "Eg", "allowed_in": "Raman", "gruneisen_parameter": 0.28, "slope_cm-1_per_GPa": 4.4, "kinetic_energy_and_motion": "O 99%; bends SO₄ groups"}, {"frequency_cm-1": 432, "symmetry": "Ag", "allowed_in": "Raman", "gruneisen_parameter": 0.26, "slope_cm-1_per_GPa": 4.1, "kinetic_energy_and_motion": "O 100%; bends SO₄ groups"}, {"frequency_cm-1": 438, "symmetry": "Eu", "allowed_in": "infrared", "gruneisen_parameter": 0.18, "slope_cm-1_per_GPa": 3.0, "kinetic_energy_and_motion": "O 98%; bends SO₄ groups"}, {"frequency_cm-1": 440, "symmetry": "Eu", "allowed_in": "infrared", "gruneisen_parameter": 0.23, "slope_cm-1_per_GPa": 3.8, "kinetic_energy_and_motion": "O 99%; bends SO₄ groups"}, {"frequency_cm-1": 451, "symmetry": "Au", "allowed_in": "infrared", "gruneisen_parameter": 0.22, "slope_cm-1_per_GPa": 3.7, "kinetic_energy_and_motion": "O 100%; bends SO₄ groups"}, {"frequency_cm-1": 452, "symmetry": "Ag", "allowed_in": "Raman", "gruneisen_parameter": 0.19, "slope_cm-1_per_GPa": 3.2, "kinetic_energy_and_motion": "O 100%; bends SO₄ groups"}, {"frequency_cm-1": 452, "symmetry": "Eg", "allowed_in": "Raman", "gruneisen_parameter": 0.21, "slope_cm-1_per_GPa": 3.5, "kinetic_energy_and_motion": "O 99%; bends SO₄ groups"}, {"frequency_cm-1": 581, "symmetry": "Au", "allowed_in": "infrared", "gruneisen_parameter": 0.06, "slope_cm-1_per_GPa": 1.2, "kinetic_energy_and_motion": "O 77%, S 23%; bends SO₄ groups"}, {"frequency_cm-1": 582, "symmetry": "Ag", "allowed_in": "Raman", "gruneisen_parameter": 0.08, "slope_cm-1_per_GPa": 1.6, "kinetic_energy_and_motion": "O 78%, S 22%; bends SO₄ groups"}, {"frequency_cm-1": 583, "symmetry": "Eg", "allowed_in": "Raman", "gruneisen_parameter": 0.08, "slope_cm-1_per_GPa": 1.7, "kinetic_energy_and_motion": "O 77%, S 23%; bends SO₄ groups"}, {"frequency_cm-1": 584, "symmetry": "Eu", "allowed_in": "infrared", "gruneisen_parameter": 0.06, "slope_cm-1_per_GPa": 1.4, "kinetic_energy_and_motion": "O 76%, S 23%; bends SO₄ groups"}, {"frequency_cm-1": 592, "symmetry": "Eu", "allowed_in": "infrared", "gruneisen_parameter": 0.12, "slope_cm-1_per_GPa": 2.6, "kinetic_energy_and_motion": "O 80%, S 20%; bends SO₄ groups"}, {"frequency_cm-1": 592, "symmetry": "Eg", "allowed_in": "Raman", "gruneisen_parameter": 0.08, "slope_cm-1_per_GPa": 1.9, "kinetic_energy_and_motion": "O 77%, S 23%; bends SO₄ groups"}, {"frequency_cm-1": 595, "symmetry": "Au", "allowed_in": "infrared", "gruneisen_parameter": 0.11, "slope_cm-1_per_GPa": 2.5, "kinetic_energy_and_motion": "O 80%, S 20%; bends SO₄ groups"}, {"frequency_cm-1": 599, "symmetry": "Ag", "allowed_in": "Raman", "gruneisen_parameter": 0.13, "slope_cm-1_per_GPa": 2.8, "kinetic_energy_and_motion": "O 81%, S 19%; bends SO₄ groups"}, {"frequency_cm-1": 655, "symmetry": "Eg", "allowed_in": "Raman", "gruneisen_parameter": 0.13, "slope_cm-1_per_GPa": 3.1, "kinetic_energy_and_motion": "O 60%, S 40%; bends SO₄ groups"}, {"frequency_cm-1": 659, "symmetry": "Au", "allowed_in": "infrared", "gruneisen_parameter": 0.09, "slope_cm-1_per_GPa": 2.1, "kinetic_energy_and_motion": "O 56%, S 41%; bends SO₄ groups"}, {"frequency_cm-1": 660, "symmetry": "Eu", "allowed_in": "infrared", "gruneisen_parameter": 0.1, "slope_cm-1_per_GPa": 2.4, "kinetic_energy_and_motion": "O 58%, S 39%; bends SO₄ groups"}, {"frequency_cm-1": 663, "symmetry": "Ag", "allowed_in": "Raman", "gruneisen_parameter": 0.08, "slope_cm-1_per_GPa": 2.0, "kinetic_energy_and_motion": "O 61%, S 39%; bends SO₄ groups"}, {"frequency_cm-1": 824, "symmetry": "Au", "allowed_in": "infrared", "gruneisen_parameter": -0.04, "slope_cm-1_per_GPa": -1.3, "kinetic_energy_and_motion": "O 78%, S 22%; stretches S–O antisymmetrically"}, {"frequency_cm-1": 836, "symmetry": "Eu", "allowed_in": "infrared", "gruneisen_parameter": 0.0, "slope_cm-1_per_GPa": 0.0, "kinetic_energy_and_motion": "O 79%, S 21%; stretches S–O antisymmetrically"}, {"frequency_cm-1": 873, "symmetry": "Eg", "allowed_in": "Raman", "gruneisen_parameter": 0.05, "slope_cm-1_per_GPa": 1.5, "kinetic_energy_and_motion": "O 81%, S 19%; stretches S–O antisymmetrically"}, {"frequency_cm-1": 1028, "symmetry": "Ag", "allowed_in": "Raman", "gruneisen_parameter": 0.04, "slope_cm-1_per_GPa": 1.5, "kinetic_energy_and_motion": "O 100%; stretches S–O symmetrically"}, {"frequency_cm-1": 1048, "symmetry": "Eg", "allowed_in": "Raman", "gruneisen_parameter": 0.16, "slope_cm-1_per_GPa": 6.3, "kinetic_energy_and_motion": "O 92%; stretches S–O"}, {"frequency_cm-1": 1051, "symmetry": "Au", "allowed_in": "infrared", "gruneisen_parameter": 0.16, "slope_cm-1_per_GPa": 6.3, "kinetic_energy_and_motion": "O 91%; stretches S–O"}, {"frequency_cm-1": 1052, "symmetry": "Eu", "allowed_in": "infrared", "gruneisen_parameter": 0.16, "slope_cm-1_per_GPa": 6.3, "kinetic_energy_and_motion": "O 91%; stretches S–O"}, {"frequency_cm-1": 1111, "symmetry": "Ag", "allowed_in": "Raman", "gruneisen_parameter": 0.03, "slope_cm-1_per_GPa": 1.2, "kinetic_energy_and_motion": "O 71%, S 29%; stretches S–O antisymmetrically"}, {"frequency_cm-1": 1195, "symmetry": "Au", "allowed_in": "infrared", "gruneisen_parameter": 0.18, "slope_cm-1_per_GPa": 7.9, "kinetic_energy_and_motion": "O 56%, S 44%; stretches S–O antisymmetrically"}, {"frequency_cm-1": 1207, "symmetry": "Eg", "allowed_in": "Raman", "gruneisen_parameter": 0.19, "slope_cm-1_per_GPa": 8.6, "kinetic_energy_and_motion": "O 55%, S 45%; stretches S–O antisymmetrically"}, {"frequency_cm-1": 1215, "symmetry": "Eu", "allowed_in": "infrared", "gruneisen_parameter": 0.19, "slope_cm-1_per_GPa": 8.4, "kinetic_energy_and_motion": "O 55%, S 45%; stretches S–O antisymmetrically"}, {"frequency_cm-1": 1220, "symmetry": "Ag", "allowed_in": "Raman", "gruneisen_parameter": 0.19, "slope_cm-1_per_GPa": 8.5, "kinetic_energy_and_motion": "O 55%, S 45%; stretches S–O antisymmetrically"}, {"frequency_cm-1": 1236, "symmetry": "Eu", "allowed_in": "infrared", "gruneisen_parameter": 0.2, "slope_cm-1_per_GPa": 9.0, "kinetic_energy_and_motion": "O 55%, S 45%; stretches S–O antisymmetrically"}, {"frequency_cm-1": 1237, "symmetry": "Ag", "allowed_in": "Raman", "gruneisen_parameter": 0.16, "slope_cm-1_per_GPa": 7.3, "kinetic_energy_and_motion": "O 55%, S 45%; stretches S–O antisymmetrically"}, {"frequency_cm-1": 1242, "symmetry": "Eg", "allowed_in": "Raman", "gruneisen_parameter": 0.16, "slope_cm-1_per_GPa": 7.2, "kinetic_energy_and_motion": "O 55%, S 45%; stretches S–O antisymmetrically"}, {"frequency_cm-1": 1260, "symmetry": "Au", "allowed_in": "infrared", "gruneisen_parameter": 0.19, "slope_cm-1_per_GPa": 8.7, "kinetic_energy_and_motion": "O 55%, S 45%; stretches S–O antisymmetrically"}], "bulk_modulus_GPa": 27, "percent_change_of_axes_for_1_percent_of_volume": {"a": 0.28, "c": 0.45}}, "structure": {"cell": {"a": 15.257, "c": 9.233}, "sites": [["K", "3a", 0, 0, 0], ["K", "18f", 0.0639, 0.2834, 0.1149], ["Ta", "3b", 0, 0, 0.5], ["S", "18f", 0.0335, 0.1914, 0.7243], ["O", "18f", -0.0109, 0.1528, 0.8671], ["O", "18f", -0.0044, 0.7385, 0.3352], ["O", "18f", 0.0153, 0.9028, 0.3779], ["O", "18f", 0.1028, 0.5784, 0.389]], "relaxed_in": "r²SCAN", "starting_structure": "a measured one from the Crystallography Open Database"}, "ground_state": {"method": "r²SCAN", "program": "dft", "energy_above_hull_meV_per_atom": 0, "magnetic_order": "none"}, "notes_on_the_results": {"notes": ["The line at 18 cm⁻¹ would turn imaginary within the range of volume, so its slope holds only close to the relaxed crystal.", "The lowest frequency is too near zero to tell whether the crystal would distort, since for such a vibration a real one under 20 cm⁻¹ can't be told from an imaginary one.", "Its harmonic spectrum, by frozen waves, leaves it unsettled whether any mode is imaginary. The lowest came out at 9i cm⁻¹ at q = (0, 1/2, 1) ≡ (1/2, 1/2, 0)."]}, "run_times": {"this_property": ["r²SCAN relaxation in a fixed cell, 7 runs (38 atoms, 4×4×4 k-mesh): from 13 s (1 step) to 45 s (7 steps) on 16 vCPUs (AMD EPYC), summing to 3.2 min.", "r²SCAN DFPT Γ-point phonons with their ground state, 3 runs (38 atoms, 3×3×3 k-mesh): 43 s to 2.8 min each on 16 vCPUs, summing to 4.4 min.", "Together these used 2.0 vCPU-hours."]}}